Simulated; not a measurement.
{"material": "amorphous SiO₂/largely crystalline HfO₂ with an oxide layer of 50% Al and 50% B", "family": "dipole layers between amorphous silica and largely crystalline hafnia", "design": {"dopant": "Al", "codopant": "B", "share": 50}, "added_cations_1e14_per_cm2": {"Al": 3.63, "B": 3.63}, "method": "Learned potentials made this structure. NEP89 quenched the two films, and PET-MAD relaxed them, and then, with every mass set to 25 u, melted the middle of the stack at 5000 K, held it at 3200 K for 4.5 ps, cooled it to 1400 K in 9 ps and then to 100 K, and relaxed it. r²SCAN at 500 eV (PAW, Γ point, dipole correction) then relaxed it for up to 12 steps, towards 0.12 eV/Å. Atoms tagged 0 stayed where the potentials put them, and those tagged 2 moved as one body. The undoped stacks' and crystalline oxides' values were calculated beforehand in the DFT code, with the same PAW files. A threshold shift is the vacuum step of a blank, which is the same stack with a layer of HfO₂, less this stack's.", "check_against_measurements": "This method missed its check: for six elements, differences between mean shifts were 0.32 V off, where 0.25 was allowed and predicting no change gives 0.44. That supports a large change's direction, and not its size. The other quantities are unchecked. Measured with Al alone, in other stacks: +40 mV for each 10¹⁴/cm² (Suarez-Segovia et al., IEEE Electron Device Letters), and +0.12 V for 0.56 nm of its oxide (Zheng et al., IEEE Transactions on Electron Devices, 2022). No measured shift was compared for B.", "limits": "There is no silicon channel, gate metal or fixed charge, and the layer was put at the interface by hand. The potentials have no explicit long-range electrostatics. PET-MAD's energies favour large dipoles more than r²SCAN's do, so it probably exaggerates differences between layers. The slab's free faces can set its gap. The melt's height is fixed by an assumed volume for each oxide, which the added thickness mostly repeats.", "note": "This is one small glass. Its step scatters from glass to glass by 0.6 to 1.2 V, depending on the layer, so only the mean of many is a prediction. A state's shares are as the DFT code divides it among the atoms, and another division would give other shares.", "zero_of_the_shifts": "The blank only adds HfO₂ to HfO₂, which should shift nothing, yet its vacuum step lies 0.26 ± 0.05 V from that of the stack with no layer, for an unknown cause. So the zero of these shifts is unsure by about that much, and those from the blank were mostly more negative than the measured ones.", "threshold_shift_of_all_cells_V": {"mean": 0.003, "standard_error": 0.094, "cells": 128, "mean_from_the_stack_with_no_layer": 0.268}, "r2SCAN": {"vacuum_step_hafnia_less_silica_eV": -1.224, "slab_gap_eV": 3.871, "highest_filled_state_shares": {"O": 0.95, "Si": 0.0, "Hf": 0.05, "Al": 0.0, "B": 0.0}, "lowest_empty_state_shares": {"O": 0.46, "Si": 0.0, "Hf": 0.54, "Al": 0.0, "B": 0.0}, "threshold_shift_V": -0.368, "largest_force_left_eV_per_angstrom": 0.101, "dopants": {"Al": {"effective_coordination_number": 4.27, "oxygen_bond_angstrom": 1.796, "share_of_its_oxygens_on_Si": 0.29, "share_of_its_oxygens_on_Hf": 0.71}, "B": {"effective_coordination_number": 2.95, "oxygen_bond_angstrom": 1.379, "share_of_its_oxygens_on_Si": 0.45, "share_of_its_oxygens_on_Hf": 0.36}}, "Si_O_Si_bridges": 42, "oxygens_on_one_Si": 12, "O_O_bonds": 0}, "structure_from_the_learned_potentials": {"cell_angstrom": [10.5, 10.5, 28.0], "elements": "O O O Si O Si O Si O O O Si Si O Si O Si O O Si O O O Si Si O O O Si Si O Si O Si O Si O Si O Si O O Si O Si O O O O Si O O O O O O O O O O Si O Si O Si O O O O O Si O O O O O Hf O Hf Hf Hf Hf O O O O Hf O O Hf O O Hf O O Hf O O Hf O O O Hf O O O O Hf O Hf Hf O O O Hf O Hf O Hf O Hf O O Hf O O O O O O O O O O Hf Hf O Hf O Hf O O Hf O O O O O O Al O O B B O O Al B O Al O Al B O", "tags": "00010110010111000001011011011100011010101001101101001010110000110101000111112111221121212222221222112111212122122211121211122221211211212212211211111111111111111111", "positions_angstrom": [[5.747, 2.725, 7.358], [1.735, 3.892, 5.389], [0.318, 4.396, 7.536], [6.161, 3.099, 8.929], [6.294, 5.914, 7.218], [4.47, 4.385, 11.263], [1.537, 3.759, 9.691], [0.259, 4.372, 5.908], [9.318, 0.576, 5.128], [5.444, 4.11, 12.503], [5.131, 6.697, 5.122], [9.892, 8.533, 10.973], [0.863, 5.001, 8.905], [1.082, 1.847, 11.502], [8.843, 1.992, 5.788], [10.344, 5.91, 5.505], [7.461, 5.685, 8.32], [9.013, 8.357, 5.768], [1.593, 8.544, 7.492], [6.937, 8.06, 10.139], [6.5, 4.325, 5.167], [5.931, 8.879, 9.137], [10.305, 9.906, 11.746], [5.953, 2.95, 5.769], [1.756, 7.872, 8.928], [6.201, 8.152, 11.582], [3.918, 0.04, 8.354], [10.287, 5.601, 9.973], [0.393, 5.949, 11.463], [4.383, 8.994, 8.634], [9.634, 3.344, 5.298], [9.035, 6.769, 5.97], [1.346, 0.962, 8.16], [1.569, 3.373, 11.274], [9.39, 2.713, 15.868], [6.416, 5.857, 5.589], [0.491, 8.328, 9.803], [2.049, 9.017, 6.009], [6.228, 1.738, 9.91], [10.226, 0.905, 8.191], [7.124, 6.53, 9.654], [4.352, 7.884, 7.461], [3.193, 3.701, 6.117], [1.853, 6.27, 8.666], [4.908, 9.046, 11.955], [0.735, 9.336, 5.152], [1.886, 6.586, 11.505], [4.149, 5.979, 11.176], [9.304, 1.963, 7.357], [8.069, 3.557, 15.689], [8.743, 6.346, 7.542], [9.842, 10.011, 7.464], [0.611, 4.453, 12.106], [4.4, 3.028, 5.204], [8.41, 8.716, 10.322], [3.531, 5.275, 6.598], [5.083, 3.988, 9.786], [3.128, 3.529, 11.66], [7.236, 1.981, 5.453], [2.794, 10.474, 6.116], [9.833, 9.723, 5.864], [7.792, 6.409, 5.014], [10.205, 0.988, 11.314], [9.133, 1.686, 12.27], [3.943, 6.858, 6.225], [9.783, 1.016, 9.74], [7.516, 4.09, 8.637], [9.94, 7.19, 11.944], [2.828, 7.73, 5.411], [3.059, 2.506, 7.24], [2.815, 0.906, 7.469], [3.158, 8.416, 9.565], [0.376, 7.982, 17.024], [1.562, 2.255, 16.641], [4.468, 6.792, 14.477], [0.479, 5.762, 15.333], [0.515, 5.645, 22.555], [4.014, 7.854, 16.984], [9.324, 6.647, 16.048], [10.28, 1.505, 17.27], [2.266, 8.31, 21.451], [7.514, 5.646, 22.555], [2.301, 10.004, 15.456], [6.296, 1.301, 12.328], [7.516, 6.898, 20.972], [5.772, 8.271, 19.349], [9.264, 8.309, 21.454], [5.885, 3.019, 19.269], [7.513, 4.174, 21.168], [5.762, 3.058, 21.458], [0.514, 9.424, 21.168], [9.263, 4.498, 22.983], [7.516, 0.394, 22.561], [7.512, 1.648, 20.98], [7.383, 0.351, 14.436], [0.515, 0.393, 22.562], [5.769, 9.746, 22.983], [2.264, 4.496, 22.985], [2.245, 3.939, 17.684], [0.747, 0.277, 18.498], [7.517, 9.427, 21.164], [6.13, 5.971, 18.254], [7.55, 7.353, 18.7], [4.942, 10.295, 15.794], [5.759, 1.69, 22.934], [5.087, 4.675, 15.393], [2.263, 6.938, 22.923], [0.43, 7.127, 18.798], [5.764, 6.941, 22.925], [4.013, 5.646, 22.554], [3.831, 8.579, 15.217], [4.011, 4.173, 21.165], [9.262, 9.745, 22.986], [9.266, 1.688, 22.934], [2.343, 0.714, 19.417], [9.262, 8.238, 19.417], [7.523, 1.896, 18.771], [2.262, 1.686, 22.936], [8.36, 9.761, 15.857], [5.762, 4.5, 22.98], [3.422, 1.155, 16.221], [9.551, 8.378, 14.901], [3.592, 0.426, 18.036], [2.262, 3.056, 21.46], [0.514, 6.897, 20.97], [4.015, 6.898, 20.97], [2.267, 9.744, 22.981], [3.997, 2.94, 17.03], [9.267, 6.939, 22.927], [8.182, 0.503, 17.514], [3.745, 5.179, 18.326], [0.514, 1.646, 20.978], [2.218, 2.728, 19.3], [2.309, 8.009, 19.319], [9.262, 3.058, 21.459], [4.164, 7.14, 18.766], [4.011, 1.647, 20.978], [5.767, 8.31, 21.451], [7.107, 3.131, 16.988], [4.017, 0.393, 22.561], [4.019, 9.426, 21.167], [9.277, 2.587, 18.982], [5.444, 4.193, 17.668], [0.514, 4.173, 21.168], [4.955, 9.507, 13.501], [1.056, 5.33, 18.294], [8.141, 5.139, 15.508], [2.803, 5.407, 15.528], [3.569, 8.139, 12.013], [5.467, 3.49, 14.099], [1.92, 7.609, 14.916], [4.95, 10.425, 11.02], [4.144, 5.677, 15.118], [3.215, 6.891, 11.553], [7.71, 8.119, 16.796], [10.226, 0.005, 15.914], [5.581, 0.463, 14.253], [5.827, 1.019, 11.046], [7.244, 3.028, 14.303], [7.77, 1.661, 13.237], [4.656, 1.961, 14.505], [0.758, 8.991, 15.594], [1.707, 6.274, 15.229], [9.083, 6.17, 17.988]]}, "structure_after_r2SCAN": {"cell_angstrom": [10.5, 10.5, 28.0], "elements": "O O O Si O Si O Si O O O Si Si O Si O Si O O Si O O O Si Si O O O Si Si O Si O Si O Si O Si O Si O O Si O Si O O O O Si O O O O O O O O O O Si O Si O Si O O O O O Si O O O O O Hf O Hf Hf Hf Hf O O O O Hf O O Hf O O Hf O O Hf O O Hf O O O Hf O O O O Hf O Hf Hf O O O Hf O Hf O Hf O Hf O O Hf O O O O O O O O O O Hf Hf O Hf O Hf O O Hf O O O O O O Al O O B B O O Al B O Al O Al B O", "tags": "00010110010111000001011011011100011010101001101101001010110000110101000111112111221121212222221222112111212122122211121211122221211211212212211211111111111111111111", "positions_angstrom": [[5.747, 2.725, 7.358], [1.735, 3.892, 5.389], [0.318, 4.396, 7.536], [6.159, 3.141, 8.91], [6.294, 5.914, 7.218], [4.514, 4.518, 11.199], [1.578, 3.796, 9.68], [0.259, 4.372, 5.908], [9.318, 0.576, 5.128], [5.544, 4.317, 12.399], [5.131, 6.697, 5.122], [9.921, 8.59, 10.972], [0.875, 5.022, 8.898], [1.188, 1.891, 11.473], [8.843, 1.992, 5.788], [10.344, 5.91, 5.505], [7.461, 5.685, 8.32], [9.013, 8.357, 5.768], [1.593, 8.544, 7.492], [6.973, 8.085, 10.129], [6.5, 4.325, 5.167], [5.941, 8.88, 9.132], [10.336, 9.976, 11.733], [5.953, 2.95, 5.769], [1.766, 7.889, 8.93], [6.27, 8.216, 11.584], [3.918, 0.04, 8.354], [10.33, 5.644, 9.984], [0.462, 6.025, 11.463], [4.392, 8.996, 8.627], [9.634, 3.344, 5.298], [9.035, 6.769, 5.97], [1.346, 0.962, 8.16], [1.646, 3.436, 11.267], [9.634, 3.043, 15.643], [6.416, 5.857, 5.589], [0.511, 8.379, 9.797], [2.049, 9.017, 6.009], [6.288, 1.818, 9.893], [10.226, 0.905, 8.191], [7.145, 6.548, 9.651], [4.352, 7.884, 7.461], [3.193, 3.701, 6.117], [1.863, 6.29, 8.654], [5.01, 9.157, 11.954], [0.735, 9.336, 5.152], [1.931, 6.729, 11.524], [4.161, 6.103, 11.079], [9.304, 1.963, 7.357], [8.31, 3.896, 15.533], [8.743, 6.346, 7.542], [9.842, 10.011, 7.464], [0.711, 4.53, 12.1], [4.4, 3.028, 5.204], [8.445, 8.75, 10.299], [3.531, 5.275, 6.598], [5.075, 4.056, 9.723], [3.205, 3.63, 11.642], [7.236, 1.981, 5.453], [2.794, 10.474, 6.116], [9.833, 9.723, 5.864], [7.792, 6.409, 5.014], [10.287, 1.058, 11.292], [9.244, 1.843, 12.201], [3.943, 6.858, 6.225], [9.815, 1.055, 9.737], [7.516, 4.09, 8.637], [9.976, 7.246, 11.938], [2.828, 7.73, 5.411], [3.059, 2.506, 7.24], [2.815, 0.906, 7.469], [3.171, 8.422, 9.563], [0.645, 8.345, 16.924], [1.823, 2.665, 16.509], [4.723, 7.134, 14.421], [0.727, 6.081, 15.256], [0.865, 6.057, 22.464], [4.279, 8.195, 16.936], [9.579, 6.988, 15.972], [10.542, 1.892, 17.091], [2.616, 8.721, 21.36], [7.864, 6.058, 22.464], [2.521, 10.346, 15.388], [6.401, 1.46, 12.301], [7.865, 7.31, 20.881], [6.11, 8.646, 19.261], [9.614, 8.721, 21.362], [6.232, 3.415, 19.185], [7.862, 4.586, 21.077], [6.111, 3.47, 21.366], [0.863, 9.836, 21.077], [9.613, 4.91, 22.892], [7.866, 0.805, 22.47], [7.862, 2.059, 20.889], [7.545, 0.636, 14.38], [0.864, 0.804, 22.471], [6.119, 10.158, 22.892], [2.614, 4.908, 22.894], [2.547, 4.328, 17.576], [0.987, 0.702, 18.371], [7.867, 9.838, 21.073], [6.44, 6.317, 18.205], [7.88, 7.689, 18.647], [5.15, 10.617, 15.721], [6.109, 2.102, 22.843], [5.326, 4.998, 15.286], [2.612, 7.35, 22.832], [0.766, 7.526, 18.706], [6.114, 7.353, 22.834], [4.363, 6.057, 22.462], [4.037, 8.906, 15.183], [4.361, 4.584, 21.074], [9.612, 10.156, 22.895], [9.616, 2.1, 22.843], [2.544, 1.116, 19.344], [9.592, 8.625, 19.324], [7.842, 2.263, 18.674], [2.611, 2.098, 22.845], [8.602, 10.094, 15.776], [6.111, 4.912, 22.888], [3.658, 1.509, 16.152], [9.803, 8.714, 14.806], [3.799, 0.801, 17.972], [2.612, 3.467, 21.369], [0.864, 7.309, 20.879], [4.364, 7.31, 20.879], [2.616, 10.155, 22.89], [4.294, 3.278, 16.96], [9.616, 7.351, 22.836], [8.449, 0.873, 17.4], [4.059, 5.544, 18.223], [0.864, 2.057, 20.887], [2.53, 3.136, 19.206], [2.638, 8.401, 19.237], [9.612, 3.469, 21.368], [4.505, 7.491, 18.704], [4.361, 2.058, 20.887], [6.117, 8.721, 21.36], [7.392, 3.486, 16.863], [4.366, 0.805, 22.47], [4.369, 9.837, 21.076], [9.586, 2.976, 18.792], [5.74, 4.544, 17.59], [0.864, 4.584, 21.077], [5.11, 9.733, 13.452], [1.386, 5.731, 18.204], [8.401, 5.482, 15.378], [3.053, 5.746, 15.457], [3.66, 8.268, 11.998], [5.655, 3.783, 14.024], [2.154, 7.938, 14.834], [5.068, 10.521, 11.004], [4.393, 6.012, 15.039], [3.267, 7.033, 11.517], [8.012, 8.457, 16.742], [10.458, 0.355, 15.792], [5.741, 0.728, 14.147], [5.918, 1.123, 11.038], [7.434, 3.347, 14.18], [7.898, 1.919, 13.178], [4.851, 2.256, 14.417], [0.987, 9.342, 15.484], [1.95, 6.608, 15.154], [9.397, 6.511, 17.916]]}, "run_times": ["melt and quench of 2 cells with the learned potential PET-MAD, 64 runs (164 atoms): 2,103 to 6,297 s each on 4 vCPUs (AMD EPYC, Intel Xeon).", "r²SCAN relaxation, 128 runs (164 atoms): 118 to 925 s each on 16 vCPUs (AMD EPYC, Intel Xeon).", "HSE06 single point, 4 runs (164 atoms): 369 to 558 s each on 16 vCPUs (AMD EPYC)."]}